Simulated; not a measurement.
{"formula": "Ca2IrPdZn", "space_group": "Imm2", "property": "phonon-limited electrical resistivity", "method": {"name": "Harmonic phonons and their coupling to the electrons by linear response in r²SCAN, without spin–orbit coupling, and then the Boltzmann equation, whose result our own script scales to the converged plasma energy", "program": "dft", "known_error": "In our tests it gave 0.35 to 1.6 times the measured resistivities of 37 compounds, and typically 0.85 times."}, "notes": ["The mesh of phonons stands for a supercell 12 Å wide. The electrons' smearing of 0.4 eV, with which the phonons were calculated, can hide a weak charge-density wave. For the sums over the Fermi surface, the phonons and their coupling were interpolated onto a much denser mesh.", "The resistivity that is given without an axis is the inverse of the conductivity's mean over directions, the mean free path is a mean too, and the plasma energy a root mean square.", "Spin–orbit coupling is left out, which may matter with Ir.", "In our tests on 20 superconductors, λ in r²SCAN was typically 1.5 times the value inferred from experiment."], "caution": "Some of these results are doubtful; see the notes after them.", "structure": {"cell": {"a": 4.155, "b": 8.676, "c": 5.708}, "sites": [["Ca", "4d", 0, 0.299, 0], ["Ir", "2a", 0, 0, 0.2634], ["Pd", "2a", 0, 0, 0.7376], ["Zn", "2b", 0, 0.5, 0.5174]], "relaxed_in": "r²SCAN", "starting_structure": "a calculated one from the Open Quantum Materials Database"}, "values": {"resistivity_300K_microohm_cm": 14, "resistivity_by_axis_300K_microohm_cm": {"a": 12, "b": 19, "c": 12}, "resistivity_rise_300K_percent_per_K": 0.35, "resistivity_77K_microohm_cm": 2.7, "resistivity_of_8nm_wire_along_best_of_three_axes_300K_microohm_cm": 27, "current_weighted_mean_free_path_300K_nm": 14, "drude_lifetime_300K_fs": 19, "electronic_thermal_conductivity_by_wiedemann_franz_300K_W_per_m_K": 53, "plasma_energy_eV": 4.3, "plasma_energy_by_axis_eV": {"a": 4.5, "b": 3.6, "c": 4.7}, "root_mean_square_fermi_speed_1e6_m_per_s": 0.64, "states_of_both_spins_at_fermi_level_per_eV_per_atom": 0.36, "electron_phonon_coupling_lambda": 0.23, "transport_electron_phonon_coupling": 0.22, "phonon_energy_below_which_half_of_the_transport_coupling_lies_meV": 12, "phonon_energy_below_which_half_of_the_resistivity_at_77K_lies_meV": 11}, "ground_state": {"method": "r²SCAN", "program": "dft", "energy_above_hull_meV_per_atom": 19, "magnetic_order": "none"}, "notes_on_the_results": {"notes": ["In μΩ cm, the resistivity is 1207 times the transport coupling, λ_tr, over the square of the plasma energy in eV, times 0.98 for how fully 300 K excites the phonons, and times 0.96 for the rest: the current favours the states that scatter least, and the bands change within kT of the Fermi level. The rise with temperature and the value at 77 K are by Ziman's formula, which at 77 K lay 10 to 80% above the full Boltzmann equation in our tests.", "The wire is a square one along c, the best of three directions at right angles, whose walls scatter every electron diffusely. Wires in other directions may differ: in our two tests on cubic metals, they gave up to 7% more in NiAl, and about twice as much in ReO₃.", "The mean free path isn't scaled to the converged plasma energy, and its convergence with the mesh for the Fermi surface wasn't checked. With an eighth of the points on the mesh for the Fermi surface, the resistivity comes out within 1%, and the wire's differs by under 1%. The full mesh's density of states is within 3% of the converged one. The phonons' own mesh wasn't refined. At q = (0, 0.5, 0.5) and q = (0.5, 0.5, 0) in the reciprocal axes of the cell that is given, where a distortion would double the primitive cell, the phonons are merely interpolated, so an instability there could be missed."]}, "run_times": {"this_property": ["r²SCAN single point, 2 runs (5 atoms): 6 s (96 k-points) and 18 s (864 k-points) on 4 vCPUs (Intel Xeon).", "r²SCAN relaxation (5 atoms, 432 k-points, 2 steps): 15 s on 4 vCPUs (Intel Xeon).", "r²SCAN DFPT electron–phonon coupling with its ground state, Boltzmann resistivity and Eliashberg equations (5 atoms, 432 k-points, 16-point q-mesh, 8,192-point fine k- and q-mesh): 56 min on 60 vCPUs (Intel Xeon).", "Together these used 56 vCPU-hours."]}}